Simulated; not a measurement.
{"formula": "TlPdF4", "space_group": "C2/c", "property": "altermagnetism and spin splitting", "method": {"name": "r²SCAN", "program": "dft", "known_error": "Its classing of a given order agreed with a second analysis for all 137 antiferromagnets in our tests, so it is as sure as the calculated order and structure."}, "notes": ["In the calculated order, spins are opposed in all of the Pd–Pd pairs at 3.87 Å and in none at 5.36 Å. The real crystal's pattern can be another.", "The values leave out spin–orbit coupling.", "The remaining notes are on the crystal's structure and ground state.", "r²SCAN can choose the wrong magnetic order, or give one to a crystal that really has none."], "caution": "Some of these results are doubtful; see the notes after them.", "structure": {"cell": {"a": 13.335, "b": 5.362, "c": 5.584, "beta": 110.14}, "sites": [["Tl", "4e", 0, 0.2195, 0.25], ["Pd", "4c", 0.25, 0.25, 0], ["F", "8f", 0.106, 0.3728, 0.9292], ["F", "8f", 0.1993, 0.0734, 0.6655]], "relaxed_in": "r²SCAN", "starting_structure": "a calculated one from the Alexandria database"}, "values": {"is_altermagnet": false, "largest_spin_moment_within_a_sphere_μB": 0.54, "best_other_order_less_best_altermagnet_meV_per_magnetic_atom": -0.9}, "ground_state": {"method": "r²SCAN", "program": "dft", "energy_above_hull_meV_per_atom": 27, "magnetic_order": "antiferromagnetic"}, "notes_on_the_results": {"notes": ["It isn't an altermagnet, since a translation takes one spin's atoms to the other's, which makes the two spins' bands the same at every k-point. Of the orders that were searched, the best altermagnet lies within 1 meV per Pd of it, which is too close to rank. That compares the best order of each sort on the structure and k-points of the search's rougher runs, and so leaves out what each gains by relaxing. The two oppose about the same shares of the near pairs of spins, so a list of orders by those shares may show them as one.", "The remaining notes are on the crystal's structure and ground state.", "Without a U, the gap in r²SCAN of a compound with moments on an open d shell can be several times too narrow."]}}